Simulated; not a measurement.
{"formula": "TlMn2In2Cl7", "space_group": "C2/m", "property": "relaxed structure and formation energy", "method": {"name": "r²SCAN+U+rVV10 (U = 1.7 eV on Mn)", "program": "our DFT code", "known_error": "On oxides and halides with a U in our tests, it missed measured formation enthalpies by 0.03 eV per atom and volumes by 2% on average. Its competing phases and elements may have used any of our builds. Put on one zero, their energies agreed within 0.13 meV per atom in nine of ten, but about one magnetic run in fifty ended in another state."}, "notes": ["A learned potential took the relaxation's first steps, and DFT finished it. No distortion of lower symmetry was looked for, except any that an order of spins or orbitals brings, so the crystal may be unstable against one.", "The values with spin–orbit coupling rest on a further run, with no atom moved and the spins started along c. All the others leave it out. In our tests on six compounds, our DFT code and VASP differed by 0.01 eV per atom on average in the coupling's effect on the formation energy.", "The hull is built from a list of measured and predicted phases of these elements, in the same method. Most of those were relaxed by a learned potential and then loosely by DFT, which in a few left the potential's cell as it was.", "The energies of the metals with a U, and of O₂, F₂ and Cl₂, each have a shift that is fitted to measured formation enthalpies.", "A label such as Cl1 counts that element's sites, in the structure's order.", "The formation energy is relative to hcp Tl, Mn's fitted energy, fcc In and Cl₂'s fitted energy.", "Our list of phases has no other structure of this formula, so none was compared.", "Its gap is called direct or indirect in the zone of the magnetic cell, which is twice as large as the crystal's primitive cell and folds its bands.", "In our tests on five chlorides and bromides, the gap in r²SCAN with a U was up to 1.5 eV too narrow.", "With spin–orbit coupling a gap in r²SCAN+U+rVV10 is usually too narrow, so it needn't be nearer the real one than the gap without.", "r²SCAN+U+rVV10 can choose the wrong magnetic order, or give one to a crystal that really has none."], "structure": {"cell": {"a": 7.075, "b": 7.049, "c": 13.051, "beta": 101.67}, "sites": [["Tl", "2a", 0, 0, 0], ["Mn", "4i", 0.4229, 0, 0.8021], ["In", "4i", 0.1902, 0, 0.3687], ["Cl", "2b", 0, 0.5, 0], ["Cl", "4i", 0.3711, 0, 0.6086], ["Cl", "8j", 0.181, 0.2521, 0.8091]], "relaxed_in": "r²SCAN+U+rVV10 (U = 1.7 eV on Mn)", "before_relaxation": {"source": "a calculated one from the Alexandria database", "space_group": "C2/m", "cell": {"a": 7.204, "b": 7.163, "c": 13.355, "beta": 103.14}, "sites": [["Tl", "2a", 0, 0, 0], ["Mn", "4i", 0.4111, 0, 0.8023], ["In", "4i", 0.2091, 0, 0.3652], ["Cl", "2b", 0, 0.5, 0], ["Cl", "4i", 0.3519, 0, 0.6129], ["Cl", "8j", 0.1717, 0.252, 0.8089]]}}, "values": {"formation_energy_eV_per_atom": -1.318, "energy_above_hull_meV_per_atom": 30, "band_gap_eV": 3.4, "gap_is_direct": true, "least_direct_gap_eV": 3.4, "density_g_per_cm3": 4.13, "volume_Å3_per_atom": 26.56, "magnetic_order": "antiferromagnetic", "kind_of_order_is_decided_in_this_method": true, "net_moment_μB_per_formula_unit": 0.0, "formation_energy_with_spin_orbit_eV_per_atom": -1.298, "band_gap_with_spin_orbit_eV": 3.27, "dimensions_of_bonding": 3, "is_polar": false, "nearest_neighbours_Å": {"Mn–Cl": 2.48, "In–Cl": 3.06, "Tl–Cl": 3.48}, "neighbours": {"Tl": "12 Cl at 3.48 to 3.54 Å [TlCl₁₂ cuboctahedron]", "Mn": "6 Cl (3 at 2.48, 2 at 2.52 and 1 at 2.53 Å) [MnCl₆ octahedron, angles 88 to 94°]", "In": "8 Cl (4 at 3.06 to 3.18 and 4 at 3.57 to 3.60 Å) [1 more Cl at 4.04 Å]", "Cl1": "2 Mn at 2.53 Å (180° apart) and 4 Tl (2 at 3.52 and 2 at 3.54 Å)", "Cl2": "1 Mn at 2.48 Å and 4 In (1 at 3.06, 1 at 3.13 and 2 at 3.57 Å)", "Cl3": "2 Mn at 2.48 and 2.52 Å (176° apart), 2 In at 3.18 and 3.60 Å and 2 Tl at 3.48 and 3.51 Å"}, "shortest_distances_of_other_pairs_Å": {"Mn–In": 3.86}, "lowest_mixture_of_other_formulas": [{"formula": "MnInCl3", "space_group": "Pnma", "share_of_atoms": 0.417, "formation_energy_eV_per_atom": -1.373, "structure_is_by_analogy": true}, {"formula": "TlMnCl3", "space_group": "Pnma", "share_of_atoms": 0.417, "formation_energy_eV_per_atom": -1.48, "structure_is_from": "the Materials Project"}, {"formula": "In7Cl9", "space_group": "Pa-3", "share_of_atoms": 0.148, "formation_energy_eV_per_atom": -1.074, "structure_is_from": "the Materials Project"}, {"formula": "In", "share_of_atoms": 0.018}], "energy_above_that_mixture_meV_per_atom": 30}, "notes_on_the_results": {"notes": ["Through its 12 Cl, Tl shares faces with 4 Tl, 8 Mn and 2 In, and corners with 4 Tl and 8 In. Through its 6 Cl, Mn shares faces with 4 Tl and 3 In, an edge with 1 In, and corners with 5 Mn (Mn–Cl–Mn 176 to 180°) and 1 In. Through its 8 Cl, In shares faces with 1 Tl and 3 Mn, edges with 1 Mn and 7 In, and corners with 4 Tl, 1 Mn and 2 In.", "Occupations of the d shells' natural orbitals, out of 1 for each spin, with U = 1.7 eV on Mn: Mn, majority 1.00 × 3, 0.99 × 2 and minority 0.10 × 2, 0.03 × 3."]}, "run_times": {"relaxation_and_ground_state": ["The learned potential PET-OMat, first guess at the structure, which DFT may not use (12 atoms): 9 s on 4 vCPUs (AMD EPYC).", "Our DFT code, r²SCAN+U+rVV10 single point, 7 runs (12 atoms, spin-polarised): from 16 s (32 k-points) to 41 s (32 k-points, light settings) on 4 vCPUs (Intel Xeon), summing to 2.5 min.", "Our DFT code, r²SCAN+U+rVV10 single point, 10 runs (24 atoms, spin-polarised, light settings): from 6 s to 17 s (both of those: 16 k-points) on 16 vCPUs, summing to 1.7 min.", "Our DFT code, r²SCAN+U+rVV10 relaxation, 3 runs (spin-polarised): from 18 s (12 atoms, 147 k-points, 2 steps) to 65 s (24 atoms, 72 k-points, 4 steps) on 16 vCPUs (Intel Xeon), summing to 1.7 min.", "Our DFT code, r²SCAN+U+rVV10 single point with band energies, 3 runs (24 atoms, spin-polarised): from 21 s (15 k-points, bands at 11 k-points) to 1.9 min (72 k-points, bands at 45 k-points) on 16 vCPUs, summing to 3.0 min.", "Our DFT code, r²SCAN+U+rVV10+SOC single point with band energies, 2 runs (24 atoms, 15 k-points): 42 s (with a search for the band edges over many further k-points) and 47 s (bands at 11 k-points) on 16 vCPUs (Intel Xeon).", "Together these used 2.3 vCPU-hours."]}}